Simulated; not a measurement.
{"formula": "Cu9Fe9S16", "space_group": "P-42m", "property": "relaxed structure and formation energy", "method": {"name": "r²SCAN", "program": "dft", "known_error": "On magnetic metals in our tests, it missed measured formation enthalpies by 0.08 eV per atom and volumes by 2% on average. Its competing phases and elements may have used any of our builds. Put on one zero, their energies agreed within 0.13 meV per atom in nine of ten, but about one magnetic run in fifty ended in another state."}, "notes": ["A learned potential took the relaxation's first steps, and DFT finished it. No distortion of lower symmetry was looked for, except any that an order of spins or orbitals brings, so the crystal may be unstable against one.", "The hull is built from a list of measured and predicted phases of these elements, in the same method. Most of those were relaxed by a learned potential and then loosely by DFT, which in a few left the potential's cell as it was.", "In our tests the cohesive energies of 22 transition metals missed by 0.4 eV per atom on average, and a compound carries its elements' errors in proportion.", "The states at the Fermi level are averaged over about 0.1 eV.", "A label such as Cu1 counts that element's sites, in the structure's order.", "Our list of phases has no other structure of this formula, so none was compared.", "In square sheets of Fe in tetrahedra, r²SCAN gives moments that are too large, and often a gap. Real crystals with such sheets are mostly metals, with smaller moments or, as in FeSe and LiFeAs, no magnetic order.", "r²SCAN can give a metal moments that are too large, or that the real one lacks, and can choose the wrong order."], "caution": "Some of these results are doubtful; see the notes after them.", "values": {"formation_energy_eV_per_atom": -0.483, "energy_above_hull_meV_per_atom": 32, "cohesive_energy_eV_per_atom": 4.14, "band_gap_eV": 0.0, "states_at_fermi_level_per_eV_per_atom": 0.27, "unenhanced_sommerfeld_coefficient_mJ_per_K2_per_mol_of_atoms": 0.65, "density_g_per_cm3": 4.44, "volume_Å3_per_atom": 17.45, "magnetic_order": "ferrimagnetic", "kind_of_order_is_decided_in_this_method": false, "net_moment_μB_per_formula_unit": 3.17, "dimensions_of_bonding": 3, "is_polar": false, "nearest_neighbours_Å": {"Cu–S": 2.25, "Fe–S": 2.26}, "neighbours": {"Cu1": "4 S at 2.34 Å and 2 Fe at 2.68 Å [CuS₄ tetrahedron]", "Cu2": "4 S (2 at 2.28 and 2 at 2.33 Å) and 1 Fe at 2.70 Å [CuS₄ tetrahedron, angles 107 to 113°]", "Cu3": "4 S (2 at 2.25, 1 at 2.32 and 1 at 2.34 Å) [CuS₄ tetrahedron, angles 105 to 113°]", "Fe1": "4 S at 2.28 Å, 2 Fe at 2.68 Å and 4 Cu at 2.70 Å [FeS₄ tetrahedron]", "Fe2": "4 S at 2.30 Å, 2 Cu at 2.68 Å and 4 Fe at 2.71 Å [FeS₄ tetrahedron]", "Fe3": "4 S at 2.29 Å and 2 Fe at 2.68 Å [FeS₄ tetrahedron]", "Fe4": "4 S at 2.26 Å [FeS₄ tetrahedron]", "Fe5": "4 S (2 at 2.26 and 2 at 2.32 Å) and 1 Fe at 2.71 Å [FeS₄ tetrahedron, angles 107 to 114°]", "S1": "3 Fe (1 at 2.30 and 2 at 2.32 Å) and 2 Cu at 2.34 Å", "S2": "2 Fe at 2.28 and 2.29 Å and 3 Cu (1 at 2.32 and 2 at 2.33 Å)", "S3": "2 Cu at 2.25 and 2.28 Å and 2 Fe at 2.26 Å"}, "shortest_distances_of_other_pairs_Å": {"Cu–Cu": 3.7}, "lowest_mixture_of_other_formulas": [{"formula": "CuFeS2", "space_group": "I-42d", "share_of_atoms": 0.588, "formation_energy_eV_per_atom": -0.539, "structure_is_from": "the Materials Project"}, {"formula": "CuFe2S3", "space_group": "Pnma", "share_of_atoms": 0.353, "formation_energy_eV_per_atom": -0.56, "structure_is_from": "the Materials Project"}, {"formula": "Cu", "share_of_atoms": 0.059}], "energy_above_that_mixture_meV_per_atom": 32}, "measured": ["Measured at an unlisted temperature: a = 10.585 Å and c = 5.383 Å (Hall and Rowland, Acta Crystallographica B, 1973; COD 9011145). The relaxed volume is 1.6% smaller. In the measured cell, the relaxed fractional coordinates put every atom within 0.05 Å of its measured place.", "Measured: density 4.37 g/cm³ (mooihoekite, from X-ray cell).", "Measured: density 4.36 g/cm³ (mooihoekite, measured specific gravity).", "Measured: density 4.36 g/cm³ (mooihoekite, tetragonal).", "Measured: volume 17.74 Å³/atom (diffraction)."], "structure": {"cell": {"a": 10.511, "c": 5.37}, "sites": [["Cu", "1a", 0, 0, 0], ["Cu", "4j", 0.2428, 0.5, 0.5], ["Cu", "4n", 0.2516, 0.2516, 0.0109], ["Fe", "1b", 0.5, 0.5, 0.5], ["Fe", "1c", 0, 0, 0.5], ["Fe", "1d", 0.5, 0.5, 0], ["Fe", "2e", 0.5, 0, 0], ["Fe", "4k", 0.2581, 0, 0.5], ["S", "4n", 0.1272, 0.1272, 0.7434], ["S", "4n", 0.3754, 0.3754, 0.7486], ["S", "8o", 0.1232, 0.3752, 0.2436]], "relaxed_in": "r²SCAN", "before_relaxation": {"source": "a measured one from the Crystallography Open Database", "space_group": "P-42m", "cell": {"a": 10.585, "c": 5.383}, "sites": [["Cu", "1a", 0, 0, 0], ["Cu", "4j", 0.2417, 0.5, 0.5], ["Cu", "4n", 0.2493, 0.2493, 0.0119], ["Fe", "1b", 0.5, 0.5, 0.5], ["Fe", "1c", 0, 0, 0.5], ["Fe", "1d", 0.5, 0.5, 0], ["Fe", "2e", 0.5, 0, 0], ["Fe", "4k", 0.2577, 0, 0.5], ["S", "4n", 0.1267, 0.1267, 0.7355], ["S", "4n", 0.3763, 0.3763, 0.7503], ["S", "8o", 0.1228, 0.3764, 0.2434]]}}, "notes_on_the_results": {"notes": ["Through its 4 S, Cu1 shares edges with 2 Fe, and corners with 4 Cu (Cu–S–Cu 106°) and 8 Fe. Through its 4 S, Cu2 shares an edge with 1 Fe, and corners with 6 Cu (Cu–S–Cu 109 to 110°) and 6 Fe. Through its 4 S, Cu3 shares corners with 5 Cu (Cu–S–Cu 106 to 110°) and 9 Fe. Through its 4 S, each Fe shares edges with 0 to 4 Cu and 0 to 4 Fe, and corners with 4 to 12 Cu and 0 to 4 Fe (Fe–S–Fe 110 to 111°).", "The formation energy is relative to fcc Cu, ferromagnetic bcc Fe and orthorhombic S₈.", "The relaxed crystal is itself among the listed phases, one from the Materials Project, and the Materials Project or the COD lists a sample in its space group.", "The magnetic order is undecided, since the lowest states are too close to rank with confidence.", "In its magnetic order, a distortion strains the crystal by up to 0.6% and shifts atoms by up to 0.03 Å, which is averaged out in the structure that is given."]}, "run_times": {"relaxation_and_ground_state": ["The learned potential PET-OMat, first guess at the structure, which DFT may not use (34 atoms): 11 s on 4 vCPUs (AMD EPYC).", "r²SCAN single point (34 atoms, 24 k-points, spin-polarised): 55 s on 4 vCPUs (AMD EPYC).", "r²SCAN single point, 85 runs: from 17 s (34 atoms, 72 k-points, light settings) to 3.3 min (34 atoms, 72 k-points, spin-polarised, light settings) on 16 vCPUs (AMD EPYC), summing to 94 min.", "r²SCAN relaxation, 4 runs (34 atoms, spin-polarised): from 50 s (32 k-points, 6 steps) to 2.4 min (72 k-points, 5 steps) on 16 vCPUs (AMD EPYC), summing to 6.4 min.", "r²SCAN single point (34 atoms, 72 k-points, spin-polarised, light settings): 95 s on 16 vCPUs (AMD EPYC).", "r²SCAN single point with band energies, 3 runs (34 atoms, 160 k-points, spin-polarised): from 2.8 min (bands at 10 k-points) to 6.3 min (bands at 102 k-points) on 16 vCPUs (AMD EPYC), summing to 13 min.", "Together these used 31 vCPU-hours."]}}